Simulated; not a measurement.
{"formula": "Cu2PtGa", "space_group": "P2_1/m", "property": "plasma frequency and Fermi velocity", "method": {"name": "r²SCAN", "program": "The DFT code and BoltzTraP2 26.3.1", "known_error": "In our tests on 28 metals, its plasma frequencies missed the measured ones by 13% in the median and were mostly too high, most of all in the magnets Fe and FeSn, at 1.7 and 2.6 times the measured."}, "notes": ["BoltzTraP2 interpolated the bands from 1413 irreducible k-points. The sums over the Fermi surface are at 300 K, without spin–orbit coupling. The plasma frequency is Drude's, unscreened. All electrons are taken to have one mean free path λ, which isn't calculated. Correlations that make electrons heavier are left out."], "caution": "The crystal's structure or ground state is in some doubt; see the notes after the results.", "structure": {"cell": {"a": 5.152, "b": 3.934, "c": 5.259, "beta": 94.8}, "sites": [["Cu", "2e", 0.1052, 0.25, 0.1216], ["Cu", "2e", 0.6082, 0.25, 0.096], ["Pt", "2e", 0.1771, 0.25, 0.6339], ["Ga", "2e", 0.671, 0.25, 0.6319]], "relaxed_in": "r²SCAN", "starting_structure": "a calculated one from the Alexandria database"}, "values": {"plasma_frequency_eV": 5.3, "rms_fermi_velocity_1e5_m_per_s": 7.43, "resistivity_times_mean_free_path_1e-16_ohm_m2": 14.1, "lowest_plasma_frequency_eV": 4.33, "highest_plasma_frequency_eV": 5.88, "resistivity_times_mean_free_path_along_best_axis_1e-16_ohm_m2": 12.3, "resistivity_times_mean_free_path_along_worst_axis_1e-16_ohm_m2": 18.7}, "ground_state": {"method": "r²SCAN", "program": "dft", "energy_above_hull_meV_per_atom": 40, "magnetic_order": "none"}, "notes_on_the_results": {"notes": ["The plasma frequency is 5.88 eV at 20° from a, 5.56 along b and 4.33 at 20° from the normal to the ab plane, with a root mean square of 5.30. On their own k-mesh, these sums have 0.26 states per eV and atom at the Fermi level.", "The resistivity times λ is 12.3 × 10⁻¹⁶ Ω m² at 17° from a, 12.7 along b and 18.7 at 17° from the normal to the ab plane, with a harmonic mean of 14.1.", "The remaining notes are on the crystal's structure and ground state.", "Another structure of this formula, one from Alexandria in space group I-4m2, lies 26 meV per atom below the crystal."]}, "run_times": {"this_property": ["r²SCAN single point with band energies, 6 runs (8 atoms, 420 k-points): from 10 s to 27 s (both of those: bands at 320 k-points) on 16 vCPUs, summing to 94 s.", "BoltzTraP2, band interpolation and Boltzmann transport, 3 runs (8 atoms): from 9 s (4 bands, 196 irreducible k-points) to 15 s (5 bands, 1,413 irreducible k-points) on 4 vCPUs (AMD EPYC), summing to 33 s.", "Together these used 27 vCPU-minutes."]}}